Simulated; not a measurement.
{"formula": "Ca2Sc4Bi3O2", "space_group": "I4/mmm", "property": "Bader charges", "method": {"name": "r²SCAN, with Bader's analysis of the density", "program": "our DFT code", "known_error": "In our tests on over 100 crystals, our DFT code's and VASP's mean charges of an element differed by 0.01 e in the median, and by about 0.3 e at most, in perchlorates, where our DFT code's match a calculation with all the electrons."}, "notes": ["A Bader charge is not an oxidation state: in a salt it's usually smaller, and in an alloy it also counts how the atoms share the space.", "Our own script averages the atoms' charges, and gives any maximum of the density on a bond between two like atoms of a non-metal or metalloid to those atoms.", "Electrons between the atoms, as in an electride, count as an atom's unless the density has a maximum there.", "The values leave out spin–orbit coupling."], "caution": "The crystal's structure or ground state is in some doubt; see the notes after the results.", "structure": {"cell": {"a": 4.429, "c": 24.913}, "sites": [["Ca", "4e", 0, 0, 0.308], ["Sc", "8g", 0, 0.5, 0.0827], ["Bi", "2a", 0, 0, 0], ["Bi", "4e", 0, 0, 0.1736], ["O", "4e", 0, 0, 0.4077]], "relaxed_in": "r²SCAN", "starting_structure": "a calculated one from the Alexandria database"}, "values": {"mean_charges_e": {"Ca": 1.39, "Sc": 1.49, "Bi": -1.91, "O": -1.51}, "mean_basin_volumes_Å3": {"Ca": 14.5, "Sc": 12.2, "Bi": 45.5, "O": 15.1}}, "ground_state": {"method": "r²SCAN", "program": "our DFT code", "energy_above_hull_meV_per_atom": 59, "magnetic_order": "antiferromagnetic"}, "notes_on_the_results": {"notes": ["The remaining notes are on the crystal's structure and ground state.", "Only some starts reach its moments, and DFT often gives such a metal moments that the real one lacks, so this one's may not be real."]}, "run_times": {"this_property": ["Our DFT code, r²SCAN single point with Bader charges (11 atoms, 400 k-points, spin-polarised): 37 s on 16 vCPUs (AMD EPYC)."]}}